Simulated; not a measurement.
{"formula": "Sc4Rh2PdZn", "space_group": "R-3m", "property": "optical response and colour of a metal", "method": {"name": "r²SCAN", "program": "dft", "known_error": "In our tests on 21 metals, its reflectance near 633 nm missed the measured one by 4 percentage points in the median, but by 19 to 28 in copper, TiN and AuAl₂, and in an earlier test by 38 in VN."}, "notes": ["The spectrum is that of independent particles, without local fields or spin–orbit coupling. The free electrons' damping isn't calculated, but taken as 0.1 eV. The transitions between bands are smeared by 0.1 eV, and their lifetimes, which would smooth peaks and dips, are left out.", "A reflectance is a flat surface's at normal incidence, and the colour is that of its mirror reflection in daylight. They and ε are means over polarisations. The film is free-standing and has that mean ε, and the sunlight is AM1.5G. The sphere is far smaller than the wavelength, and a value for a range is a mean over photon energy. The dip is the lowest clear local minimum from 390 to 750 nm, and its place is only rough.", "The lowest plasmon is taken as the first energy at which ε₁ rises through zero with an ε₂ under 2, or under 5 if that zero is sharp. The strongest peak of energy loss can lie far higher. Over 8 eV ε₁ often grazes zero, so the plasmon can be many eV wide, and another zero could have counted. Its energy hasn't been tested against measurement."], "structure": {"cell": {"a": 4.603, "c": 22.659}, "sites": [["Sc", "6c", 0, 0, 0.1241], ["Sc", "6c", 0, 0, 0.3744], ["Rh", "6c", 0, 0, 0.2497], ["Pd", "3a", 0, 0, 0], ["Zn", "3b", 0, 0, 0.5]], "relaxed_in": "r²SCAN", "starting_structure": "a calculated one from the Alexandria database"}, "values": {"unscreened_plasma_energy_of_free_electrons_eV": 4.97, "least_unscreened_plasma_energy_over_polarisations_eV": 4.81, "polarisation_of_plasmon_and_onset": "none, as they are those of the mean ε", "lowest_plasmon_eV": 12.58, "interband_onset_eV": null, "reflectance_percent": {"450 nm": 30, "550 nm": 42, "633 nm": 46, "650 nm": 47}, "permittivity_at_633_nm": {"ε1": -2.1, "ε2": 9.4}, "dip_in_reflectance": {"wavelength_nm": 470, "reflectance_percent": 29}, "interband_ε2": {"0.5 eV": 101, "0.75 eV": 43, "1 eV": 21, "1.25 eV": 11, "1.5 eV": 9.0, "2 eV": 9.2, "3 eV": 9.0, "5 eV": 13}, "plasmonic_quality_−ε1/ε2_at_633_nm": 0.22, "colour_CIELAB": {"L*": 71, "a*": 2, "b*": 14, "C*": 14}, "sunlight_absorbed_by_an_opaque_piece_percent": 40, "daylight_through_a_10_nm_film_percent": 46, "width_of_hyperbolic_range_eV": 0.0, "absorption_of_a_small_sphere_in_water_um2_per_um3": {"400 to 700 nm": 23, "700 to 1350 nm": 7.7}, "mean_interband_ε2_from_800_to_2500_nm": 31}, "ground_state": {"method": "r²SCAN", "program": "dft", "energy_above_hull_meV_per_atom": 29, "magnetic_order": "none"}, "notes_on_the_results": {"notes": ["The free electrons' plasma energy is 4.97 eV (5.1 across c and 4.8 along c). The mean ε₁ first rises through zero at 2.38 eV, but with an ε₂ of 7.6 that is too damped to count as a plasmon. The lowest zero that is sharp, or has little loss, is the plasmon at 12.58 eV.", "Up to 8 eV, the mean ε₂ of the transitions between bands has a local peak of 14 at 4.8 eV. It is already over 1 at 0.3 eV, the lowest energy that is looked at, so no onset is given. A clear window, in which it stays under 1 just above the plasmon, is looked for only where the plasmon lies under 5 eV.", "Between 0.5 and 5 eV, a small sphere of it in water absorbs with its most prominent peak at 2.38 eV, where its cross-section for each volume is 28 μm² per μm³ and ε is −0.10 + 7.6i for the polarisation that absorbs most. By 5 eV that cross-section has risen further, to 42. The sphere's plasmon needs ε₁ near −3.5 and a small ε₂."]}, "run_times": {"this_property": ["r²SCAN single point with independent-particle optics (8 atoms, 500 k-points, 132 bands, k·p interpolation between the k-points): 96 s on 4 vCPUs (AMD EPYC)."]}}